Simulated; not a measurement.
{"formula": "Ta3S4", "space_group": "P6_3/m", "property": "phonon spectrum", "method": {"name": "harmonic phonons by finite displacements in r²SCAN", "program": "The DFT code for the forces and phonopy 4.13 for the interpolation, with our own scripts for the force constants and sums", "known_error": "In our tests on crystals that r²SCAN makes metals without moments, the entropy at 298 K was typically 2% from the measured one and at worst 13% too low (13 crystals), the highest optical frequency at Γ, without any longitudinal shift, typically 4% and at worst 14% (14), and the zone's boundary wasn't tested."}, "notes": ["The force constants are from frozen waves at 6 distinct wavevectors, on a superlattice that is at least 13 Å across.", "The electrons are smeared by 0.15 eV, which weakens any anomaly that comes from the Fermi surface.", "The sums over the modes are given whether or not the crystal survives to each temperature, and leave out anharmonicity, thermal expansion and the electrons' part.", "The k-points can move a metal's low modes far: in our tests a denser mesh raised one by half in one metal, and made a large imaginary one real in another.", "An instability that the Fermi surface causes between the calculated wavevectors could be missed, as could a weak one to a uniform strain.", "The Debye temperature is that of a Debye spectrum with the same mean frequency, and can lie far from the usual one, which rests on the sound waves.", "The dispersion's lines are in the reciprocal axes of the conventional cell, and run from Γ up to the wave that doubles the primitive cell. A point with * is interpolated, which is least sure for the lowest branches, and can make a real mode imaginary.", "The values leave out spin–orbit coupling."], "structure": {"cell": {"a": 9.634, "c": 3.34}, "sites": [["Ta", "6h", 0.4846, 0.1099, 0.25], ["S", "2c", "1/3", "2/3", 0.25], ["S", "6h", 0.3461, 0.2851, 0.25]], "relaxed_in": "r²SCAN", "starting_structure": "a calculated one from the Open Quantum Materials Database"}, "values": {"has_imaginary_modes": false, "highest_frequency_cm-1": 393, "optical_frequencies_at_gamma_cm-1": [70, 91, 91, 101, 101, 117, 117, 128, 128, 134, 137, 138, 140, 140, 173, 266, 266, 269, 269, 280, 280, 285, 288, 288, 293, 301, 301, 301, 324, 332, 332, 333, 333, 364, 374, 374, 391, 391, 393], "frequencies_at_zone_boundary_cm-1": {"M": [34, 50, 60, 66, 70, 82, 89, 91, 116, 120, 128, 133, 135, 136, 136, 140, 149, 160, 263, 267, 272, 273, 281, 281, 282, 285, 286, 287, 292, 302, 313, 319, 331, 332, 336, 337, 365, 369, 375, 391, 392, 393], "L": [50, 50, 78, 78, 86, 86, 123, 123, 127, 127, 128, 128, 140, 140, 145, 145, 150, 150, 266, 266, 274, 274, 276, 276, 303, 303, 304, 304, 339, 339, 343, 343, 345, 345, 350, 350, 365, 365, 366, 366, 371, 371], "A": [55, 55, 81, 81, 81, 81, 120, 120, 120, 120, 134, 134, 142, 142, 145, 145, 145, 145, 264, 264, 276, 276, 276, 276, 305, 305, 305, 305, 340, 340, 344, 344, 344, 344, 348, 348, 368, 368, 368, 368, 368, 368]}, "dispersion_cm-1": {"(ζ, 0, 0)": {"ζ = 0": [0, 0, 0, 70, 91, 91, 101, 101, 117, 117, 128, 128, 134, 137, 138, 140, 140, 173, 266, 266, 269, 269, 280, 280, 285, 288, 288, 293, 301, 301, 301, 324, 332, 332, 333, 333, 364, 374, 374, 391, 391, 393], "ζ = 1/4*": [24, 30, 41, 62, 83, 90, 93, 98, 119, 125, 127, 128, 130, 137, 138, 140, 143, 168, 264, 267, 271, 271, 280, 281, 283, 286, 288, 291, 295, 301, 308, 322, 331, 332, 335, 335, 364, 372, 374, 391, 392, 393], "ζ = 1/2": [34, 50, 60, 66, 70, 82, 89, 91, 116, 120, 128, 133, 135, 136, 136, 140, 149, 160, 263, 267, 272, 273, 281, 281, 282, 285, 286, 287, 292, 302, 313, 319, 331, 332, 336, 337, 365, 369, 375, 391, 392, 393]}, "(ζ, ζ, 0)": {"ζ = 0": [0, 0, 0, 70, 91, 91, 101, 101, 117, 117, 128, 128, 134, 137, 138, 140, 140, 173, 266, 266, 269, 269, 280, 280, 285, 288, 288, 293, 301, 301, 301, 324, 332, 332, 333, 333, 364, 374, 374, 391, 391, 393], "ζ = 1/3*": [51, 51, 61, 61, 66, 73, 87, 105, 105, 121, 129, 134, 134, 136, 136, 140, 154, 154, 261, 271, 271, 273, 282, 282, 284, 284, 286, 288, 288, 301, 316, 316, 331, 334, 334, 338, 368, 368, 374, 391, 392, 392], "ζ = 1/2": [34, 50, 60, 66, 70, 82, 89, 91, 116, 120, 128, 133, 135, 136, 136, 140, 149, 160, 263, 267, 272, 273, 281, 281, 282, 285, 286, 287, 292, 302, 313, 319, 331, 332, 336, 337, 365, 369, 375, 391, 392, 393]}, "(0, 0, ζ)": {"ζ = 0": [0, 0, 0, 70, 91, 91, 101, 101, 117, 117, 128, 128, 134, 137, 138, 140, 140, 173, 266, 266, 269, 269, 280, 280, 285, 288, 288, 293, 301, 301, 301, 324, 332, 332, 333, 333, 364, 374, 374, 391, 391, 393], "ζ = 1/4": [73, 73, 94, 98, 100, 100, 112, 112, 118, 126, 126, 129, 129, 136, 157, 161, 161, 167, 269, 269, 270, 271, 271, 275, 305, 305, 309, 309, 313, 318, 325, 326, 326, 332, 336, 336, 364, 372, 372, 379, 379, 383], "ζ = 1/2": [55, 55, 81, 81, 81, 81, 120, 120, 120, 120, 134, 134, 142, 142, 145, 145, 145, 145, 264, 264, 276, 276, 276, 276, 305, 305, 305, 305, 340, 340, 344, 344, 344, 344, 348, 348, 368, 368, 368, 368, 368, 368]}}, "density_of_states": {"bin_width_cm-1": 20, "percent_of_modes": [0, 1, 2, 4, 7, 6, 13, 9, 2, 0, 0, 0, 0, 14, 5, 9, 11, 4, 11, 4]}, "mean_frequency_cm-1": 233, "mean_frequency_by_element_cm-1": {"Ta": 137, "S": 305}, "debye_temperature_of_the_mean_frequency_K": 447, "widest_gap_cm-1": 88, "branch_groups": [{"branches": 18, "range_cm-1": [0, 173], "kinetic_energy_percent": {"Ta": 89, "S": 11}}, {"branches": 18, "range_cm-1": [261, 350], "kinetic_energy_percent": {"S": 91}}, {"branches": 6, "range_cm-1": [360, 393], "kinetic_energy_percent": {"S": 94}}], "zero_point_energy_meV_per_atom": 43.3, "vibrational_free_energy_meV_per_atom": {"50 K": 43, "100 K": 40, "200 K": 26, "298 K": 3, "600 K": -110, "1000 K": -318}, "vibrational_entropy_J_per_K_mol_atoms": {"50 K": 2.4, "100 K": 7.9, "200 K": 18.8, "298 K": 27.1, "600 K": 43.4, "1000 K": 55.9}, "isochoric_heat_capacity_J_per_K_mol_atoms": {"50 K": 4.9, "100 K": 11.6, "200 K": 19.4, "298 K": 22.1, "600 K": 24.2, "1000 K": 24.7}, "isochoric_specific_heat_at_298_K_J_per_g_K": 0.23, "mean_on_site_force_constant_N_per_m": {"Ta": 248, "S": 185}, "rms_displacement_along_one_axis_at_298_K_Å": {"Ta": 0.064, "S": 0.071}, "rms_displacement_along_one_axis_at_0_K_Å": {"Ta": 0.029, "S": 0.044}, "rms_displacement_by_axis_at_298_K_Å": {"Ta": {"c": 0.069, "perpendicular to c": 0.062}, "S": {"c": 0.067, "perpendicular to c": 0.072}}}, "ground_state": {"method": "r²SCAN", "program": "dft", "energy_above_hull_meV_per_atom": 22, "magnetic_order": "none"}, "notes_on_the_results": {"notes": ["The zone's boundary is listed only where a wave doubles the cell. The softest mode there has 81% of its kinetic energy on Ta and 19% on S, and moves the atoms mostly perpendicular to c."]}, "run_times": {"this_property": ["r²SCAN single point, 55 runs: from 14 s (14 atoms, 576 k-points) to 12 min (56 atoms, 144 k-points) on 16 vCPUs, summing to 3.4 h.", "phonopy, phonon spectrum and thermal properties from given force constants (14 atoms): 2 s on 4 vCPUs (AMD EPYC).", "phonopy, phonon density of states from given force constants (14 atoms): 2 s on 4 vCPUs (AMD EPYC).", "phonopy, phonon dispersion from given force constants (14 atoms): 1 s on 4 vCPUs (AMD EPYC).", "Together these used 54 vCPU-hours."]}}